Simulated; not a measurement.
{"material": "amorphous As₃₄Ge₃₀Te₃₆", "nominal_atomic_percent": {"As": 34.0, "Ge": 30.0, "Te": 36.0}, "how_its_cells_were_made": "A learned potential (a NEP) cooled 6 melts of about 100 atoms (starting temperature 1200 K) at 0.7 K/ps, under 0.3 GPa, and another, PET-MAD, annealed them. VASP, in r²SCAN+rVV10 without spin, then relaxed each glass's atoms and volume at 0 K. The melts were cooled under a load, which was chosen to bring six trial glasses near their measured densities. So fast a quench leaves more disorder than a real glass has, and the composition may really crystallise or unmix.", "cell": "Number 3 of 6. One cell's values scatter about the glass's.", "atoms_in_the_cell": {"As": 34, "Ge": 30, "Te": 36}, "structure": {"method": "A learned potential's quench, last relaxed in r²SCAN+rVV10 by our DFT code.", "cubic_cell_side_angstrom": 14.247, "positions_angstrom": {"As": [[3.93, 11.46, 3.5], [13.05, 3.41, 12.18], [4.1, 8.54, 11.83], [11.17, 10.44, 0.27], [12.46, 7.05, 2.38], [0.16, 1.46, 1.41], [11.19, 13.37, 11.3], [3.3, 6.55, 10.6], [10.11, 3.82, 2.13], [1.61, 9.09, 13.35], [5.05, 1.79, 3.44], [7.63, 3.75, 1.79], [7.77, 12.23, 8.27], [11.65, 11.34, 9.89], [6.08, 12.2, 2.38], [13.01, 6.96, 14.17], [7.39, 12.82, 4.4], [6.14, 8.14, 8.05], [7.92, 0.15, 9.5], [9.85, 5.68, 6.16], [5.18, 3.12, 13.17], [6.52, 5.3, 12.85], [4.76, 9.87, 5.25], [6.24, 5.11, 5.48], [12.0, 9.56, 11.61], [11.02, 6.13, 12.88], [7.99, 4.36, 7.13], [7.95, 1.37, 1.02], [2.15, 4.44, 13.66], [1.63, 8.15, 1.48], [10.37, 0.49, 9.32], [3.07, 3.22, 3.15], [2.65, 11.16, 0.01], [4.09, 5.45, 2.99]], "Ge": [[5.7, 0.29, 1.55], [2.39, 2.44, 0.88], [14.02, 4.68, 14.14], [9.55, 12.38, 3.19], [9.88, 3.92, 13.57], [13.75, 0.77, 8.43], [2.73, 5.79, 6.88], [9.31, 10.62, 9.47], [2.14, 12.84, 6.13], [3.6, 9.72, 1.74], [3.81, 11.19, 7.14], [12.88, 13.93, 6.31], [3.79, 7.44, 8.37], [12.04, 9.51, 2.44], [10.37, 3.66, 4.72], [5.32, 5.19, 10.74], [3.08, 6.21, 0.81], [13.99, 10.63, 12.63], [13.54, 14.03, 10.72], [13.08, 12.94, 3.98], [2.42, 2.02, 5.88], [10.1, 6.3, 2.22], [6.95, 3.22, 4.06], [7.28, 1.84, 12.91], [4.98, 7.05, 13.7], [13.27, 3.27, 7.98], [5.92, 9.29, 10.25], [12.45, 9.22, 7.85], [10.74, 6.87, 10.08], [0.92, 9.54, 5.31]], "Te": [[1.12, 0.18, 3.53], [3.71, 0.31, 14.07], [11.16, 0.12, 2.68], [13.6, 3.79, 2.31], [5.35, 11.78, 9.32], [4.39, 3.8, 7.06], [9.73, 8.61, 7.82], [8.61, 1.77, 5.44], [4.64, 0.45, 5.62], [12.92, 12.39, 14.25], [11.55, 1.84, 13.56], [8.43, 6.9, 4.14], [7.34, 6.1, 9.21], [9.21, 7.4, 0.01], [4.61, 2.71, 10.61], [10.77, 10.45, 4.53], [1.07, 12.11, 10.93], [11.01, 4.42, 8.8], [2.35, 9.54, 8.58], [4.85, 11.7, 13.04], [12.74, 2.65, 5.46], [5.95, 8.6, 1.31], [10.46, 13.23, 7.09], [14.13, 11.55, 6.99], [8.76, 3.16, 11.18], [7.32, 10.3, 5.14], [2.01, 6.4, 4.41], [8.85, 11.4, 0.88], [13.3, 7.66, 5.86], [13.33, 7.75, 10.11], [0.15, 10.56, 2.86], [2.15, 0.45, 8.2], [7.58, 13.66, 11.98], [0.76, 1.66, 11.87], [1.02, 4.9, 8.67], [8.13, 9.6, 11.56]]}}, "density": {"method": "The volume that VASP's r²SCAN+rVV10 gave after the learned potential's quench.", "known_error": "It was about 4% under the measured density in 32 chalcogenide glasses and films.", "g_per_cm3": 5.35}, "thermal_conductivity": {"method": "Calculated by the harmonic theory of Allen and Feldman, in r²SCAN+rVV10 without spin, by our plane-wave PAW DFT code. That relaxed the cell's atoms again at its volume, to 0.003 eV/Å, and found its force constants by perturbation theory, at 300 eV and Γ. They were interpolated to 4×4×4 wavevectors, with the long-ranged forces of the Born charges. A mode's diffusivity sums its couplings to the others by the heat flux, and we gave that sum's delta function a Gaussian's standard deviation of 0.38 meV, which is four spacings of the lower half of the modes. The modes have Bose–Einstein statistics, and the structure is frozen at every temperature. Anharmonicity, the long free paths of sound waves, any electrons' heat and a film's interfaces are left out.", "known_error": "It usually reads low, and it failed its check on changes. For about 35 chalcogenide glasses and films at room temperature, it gave a median of about 0.75 of the measured value, and 0.6 to 1.15 for eight in ten. Most bulk selenides read about 0.7, as did Ge₂Sb₂Te₅, the best-measured film, while one laboratory's films and two Te-rich glasses mostly read high. It followed the changes among bulk Ge–Ga–Se glasses, but among like tellurides it did worse than assuming none. Other temperatures are unchecked, and many such glasses soften or crystallise below 600 K.", "at_300_k_w_per_m_k": 0.166, "along_x_y_and_z_at_300_k_w_per_m_k": [0.17, 0.165, 0.164], "by_temperature_w_per_m_k": {"100 K": 0.151, "150 K": 0.16, "200 K": 0.163, "250 K": 0.165, "300 K": 0.166, "400 K": 0.167, "500 K": 0.168, "600 K": 0.168}}, "dielectric_response": {"method": "Perturbation theory in r²SCAN+rVV10 by our DFT code, on one shifted k-point, with the ions' part from the harmonic modes at Γ. One soft mode can dominate that part in a cell.", "known_error": "These weren't checked against measurements, and defect levels in a quenched cell's gap can inflate them. In 99 chalcogenide cells the electronic constant was a median 6% above that of a method in VASP, and the static one 9%. In this cell, the program warned that the k-points may be too few for this response.", "electronic_dielectric_constant": 20.7, "static_dielectric_constant": 34.2, "mean_born_charges_e": {"As": 0.03, "Ge": 1.84, "Te": -1.56}}, "run_times": ["r²SCAN+rVV10 relaxation, perturbation theory with a field and Allen–Feldman sums in our DFT code (100 atoms): 1,017 s on 16 vCPUs (AMD EPYC)."]}